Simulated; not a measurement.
{"material": "amorphous Sb₄₀S₃₂Se₂₈", "nominal_atomic_percent": {"S": 32.0, "Sb": 40.0, "Se": 28.0}, "how_its_cells_were_made": "A learned potential (a NEP) cooled 6 melts of about 100 atoms (starting temperature 1200 K) at 0.7 K/ps, under 0.3 GPa, and another, PET-MAD, annealed them. VASP, in r²SCAN+rVV10 without spin, then relaxed each glass's atoms and volume at 0 K. The melts were cooled under a load, which was chosen to bring six trial glasses near their measured densities. So fast a quench leaves more disorder than a real glass has, and the composition may really crystallise or unmix.", "cells": 6, "density": {"method": "The volume that VASP's r²SCAN+rVV10 gave after the learned potential's quench.", "known_error": "It was about 4% under the measured density in 32 chalcogenide glasses and films.", "g_per_cm3": 4.62}, "thermal_conductivity": {"method": "Calculated by the harmonic theory of Allen and Feldman, in r²SCAN+rVV10 without spin, by our plane-wave PAW DFT code. That relaxed each cell's atoms again at its volume, to 0.003 eV/Å, and found its force constants by perturbation theory, at 300 eV and Γ. They were interpolated to 4×4×4 wavevectors, with the long-ranged forces of the Born charges. A mode's diffusivity sums its couplings to the others by the heat flux, and we gave that sum's delta function a Gaussian's standard deviation of 0.39 to 0.41 meV, which is four spacings of the lower half of the modes. The modes have Bose–Einstein statistics, and the structure is frozen at every temperature. Anharmonicity, the long free paths of sound waves, any electrons' heat and a film's interfaces are left out.", "known_error": "It usually reads low, and it failed its check on changes. For about 35 chalcogenide glasses and films at room temperature, it gave a median of about 0.75 of the measured value, and 0.6 to 1.15 for eight in ten. Most bulk selenides read about 0.7, as did Ge₂Sb₂Te₅, the best-measured film, while one laboratory's films and two Te-rich glasses mostly read high. It followed the changes among bulk Ge–Ga–Se glasses, but among like tellurides it did worse than assuming none. Other temperatures are unchecked, and many such glasses soften or crystallise below 600 K.", "numerical_tests": "In tests on about ten chalcogenide cells, another k-point moved the value at 300 K by up to 4%, and the recommended 500 eV by about 1% at most. Leaving out the Born charges' forces lowered it by 2 to 6%. VASP's force constants, with our own sum, gave 7% more in one cell. Twice the atoms moved GeSe₂'s by −1 ± 3%.", "cautions": ["Some of these results are doubtful; see the notes after them."], "at_300_k_w_per_m_k": 0.181, "its_standard_error_over_the_cells": 0.004, "by_cell_at_300_k_w_per_m_k": {"1": 0.186, "2": 0.172, "3": 0.168, "4": 0.196, "5": 0.187, "6": 0.175}, "thermal_diffusivity_at_300_k_mm2_per_s": 0.134, "by_temperature_w_per_m_k": {"100 K": 0.155, "150 K": 0.169, "200 K": 0.175, "250 K": 0.179, "300 K": 0.181, "400 K": 0.183, "500 K": 0.184, "600 K": 0.184}, "notes_on_the_results": {"cautions": ["In cells 3 and 5, some interpolated modes away from Γ are imaginary, and are left out."]}}, "minimum_thermal_conductivity": {"method": "Cahill and Pohl's formula, for comparison, with the speeds of sound from Voigt's averages of VASP's r²SCAN+rVV10 elastic constants. For those a learned potential proposed how the ions follow a strain.", "known_error": "It reads high. For about 35 chalcogenides, the value at 300 K was a median 1.3 times the measured one, and 1.1 to 2.1 for eight in ten. Such cells' Young's moduli average about 14% under the measured ones, so the speeds are probably a little low.", "longitudinal_and_transverse_speeds_km_per_s": [2.36, 1.27], "at_300_k_w_per_m_k": 0.28, "at_high_temperature_w_per_m_k": 0.29}, "thermodynamics": {"method": "Our harmonic sums over the same r²SCAN+rVV10 modes of our DFT code, at constant volume.", "known_error": "They weren't checked against measurements. They leave out anharmonicity, expansion, the glass transition and the configurational entropy.", "heat_capacity_j_per_g_k": {"100 K": 0.213, "150 K": 0.253, "200 K": 0.273, "250 K": 0.285, "300 K": 0.291, "400 K": 0.298, "500 K": 0.301, "600 K": 0.303}, "vibrational_entropy_at_300_k_j_per_k_and_mole_of_atoms": 40.9, "zero_point_energy_mev_per_atom": 27.1}, "vibrations": {"method": "Our sums over the same harmonic r²SCAN+rVV10 modes and Allen–Feldman diffusivities of our DFT code, with the cells pooled. A participation ratio is 1 where all atoms share a mode's energy equally.", "known_error": "They weren't checked against measurements. In four cells of various glasses, VASP's wavenumbers agreed within about 5 cm⁻¹ (root mean square). So small a cell describes the lowest band poorly, and overstates a localised mode's participation ratio.", "columns": ["per cent of the modes", "their mean diffusivity in mm²/s", "per cent of the conductivity at 300 K", "their mean participation ratio at Γ", "per cent of the infrared intensity at Γ, by the Born charges of every cell"], "by_wavenumber_per_cm": {"0 to 20": [2.2, 0.521, 9.1, 0.35, 0.3], "20 to 40": [8.5, 0.312, 20.7, 0.43, 1.6], "40 to 60": [11.0, 0.222, 19.0, 0.43, 2.6], "60 to 80": [10.6, 0.156, 12.9, 0.4, 3.9], "80 to 100": [9.7, 0.124, 9.3, 0.38, 4.5], "100 to 120": [7.6, 0.1, 5.9, 0.32, 4.8], "120 to 140": [6.2, 0.082, 3.9, 0.23, 7.9], "140 to 160": [4.5, 0.071, 2.4, 0.16, 7.6], "160 to 180": [4.8, 0.073, 2.6, 0.15, 9.5], "180 to 200": [6.0, 0.081, 3.6, 0.17, 9.7], "200 to 220": [6.5, 0.056, 2.6, 0.15, 6.1], "220 to 240": [2.8, 0.04, 0.8, 0.09, 3.8], "240 to 260": [2.1, 0.048, 0.7, 0.07, 6.2], "260 to 280": [3.3, 0.063, 1.4, 0.09, 10.0], "280 to 300": [4.8, 0.068, 2.2, 0.12, 8.8], "300 to 320": [5.2, 0.058, 2.0, 0.11, 8.4], "320 to 340": [3.1, 0.039, 0.8, 0.08, 3.3], "340 to 360": [1.2, 0.017, 0.1, 0.05, 1.1], "360 to 380": [0.1, 0.001, 0.0, 0.02, 0.1]}}, "dielectric_response": {"method": "Perturbation theory in r²SCAN+rVV10 by our DFT code, on one shifted k-point, with the ions' part from the harmonic modes at Γ. One soft mode can dominate that part in a cell, so these are medians over every cell.", "known_error": "These weren't checked against measurements, and defect levels in a quenched cell's gap can inflate them. In 99 chalcogenide cells the electronic constant was a median 6% above that of a method in VASP, and the static one 9%. In cell 4, the program warned that the k-points may be too few for this response.", "electronic_dielectric_constant": 9.01, "static_dielectric_constant": 24.4, "mean_born_charges_e": {"S": -2.21, "Sb": 3.23, "Se": -2.09}}, "run_times": ["r²SCAN+rVV10 relaxation, perturbation theory with a field and Allen–Feldman sums in our DFT code, 6 runs (100 atoms): 831 to 982 s each on 16 vCPUs (AMD EPYC)."]}